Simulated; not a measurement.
{"formula": "RaAmO3", "space_group": "R-3c", "property": "magnetic ground state among collinear orders", "method": {"name": "r²SCAN", "program": "dft", "known_error": "On compounds of Ce, Yb and the actinides in our tests, it told rightly whether a magnet has a net moment or is an antiferromagnet in 29 of 41, and gave moments to 30 of 43 that have no magnetic order."}, "notes": ["The moments are spins alone, and a site's is that within a sphere whose radius is about 0.4 of its atom's shortest bond.", "The values with spin–orbit coupling rest on a further run, with no atom moved and the spins started along c. All the others leave it out.", "Nearly all the compounds of Am and Ra from which the hull is built are copies of like elements' compounds, so a missing competing phase is likelier than usual.", "A partly filled 5f shell has several states in r²SCAN, and a calculation can end in one that is up to 0.1 eV per atom above the lowest, with another gap and another ranking of the magnetic orders. In our tests against measurement, r²SCAN bound trivalent americium too weakly, by about 0.8 eV for each Am atom, and tetravalent by 0.4. So it can make americium divalent where it really isn't.", "The moments on americium are the spins alone, without the orbital moment, which opposes the spin and is usually as large or larger. The real moments on americium, and their order, may be quite different, or they may vanish.", "r²SCAN puts the filled 5f levels of americium too high and the empty ones too low, so the real gap may be much wider than r²SCAN's, as it was by 1.5 to 2 eV in our tests of three dioxides."], "caution": "Some of these results are doubtful; see the notes after them.", "values": {"magnetic_order": "antiferromagnetic", "kind_of_order_is_decided_in_this_method": true, "net_moment_μB_per_formula_unit": 0.0, "site_moments_μB": {"Am": [4.61, -4.61], "O": [0.09, -0.09, 0.0]}, "with_spin_orbit": {"sizes_of_spin_moments_μB": {"Am": 4.41}}, "without_it_on_the_same_k_points": {"sizes_of_spin_moments_μB": {"Am": 4.61}}, "list_of_orders_from_another_structure_or_filling": [{"order": "the ground state's order (spins opposed in 1/3 of the Am–Am pairs at 4.41 Å and 2/3 at 6.23 Å)", "energy_meV_per_magnetic_atom": -66}, {"order": "parallel spins", "energy_meV_per_magnetic_atom": 0}, {"order": "spins opposed in half of the Am–Am pairs at 4.41 Å and 1/3 at 6.23 Å", "energy_meV_per_magnetic_atom": 49}, {"order": "spins opposed in 2/3 of the Am–Am pairs at 4.41 Å and 2/3 at 6.23 Å", "energy_meV_per_magnetic_atom": 52}, {"order": "spins opposed in all of the Am–Am pairs at 4.41 Å and none at 6.23 Å", "energy_meV_per_magnetic_atom": 319}]}, "structure": {"cell": {"a": 6.266, "c": 15.247}, "sites": [["Ra", "6a", 0, 0, 0.25], ["Am", "6b", 0, 0, 0], ["O", "18e", 0.4637, 0, 0.25]], "relaxed_in": "r²SCAN", "starting_structure": "a guess, made by putting other elements into another crystal's structure, with its cell estimated from like compounds, by learned potentials and a fit to DFT's volumes"}, "ground_state": {"method": "r²SCAN", "program": "dft", "energy_above_hull_meV_per_atom": 0}, "notes_on_the_results": {"notes": ["By their coarse meshes of k-points, the list's energies can be several meV off.", "Spins are opposed in 1/3 of the Am–Am pairs at 4.42 Å and in 2/3 at 6.24 Å. The spins form alternating (012) layers, 4.4 Å apart. The pairs that O bridges at over 140° are Am–O–Am at 4.42 Å (168°), 1/3 opposed.", "This is the lowest state found from ten collinear starts. The list's distances and energies, per Am, are from rougher runs with fewer k-points, on the structure to which parallel spins first relaxed. With the two compared states relaxed and with the full k-points, this state lies 16.7 meV per Am below parallel spins. The list leaves out further states, from +87 up. In the list, the states at 0, +49 and +319 are metals.", "Parallel spins gain 88 meV per Am on leaving the crystal's symmetry, under which the electrons share a degenerate level's orbitals equally. That comes from filling some of those orbitals rather than others, together with the distortion, and mostly from the filling if the atoms hardly move. The comparison of the orders allows for it.", "Spin–orbit coupling, which the search of orders leaves out, splits an f shell's levels by itself, so the real crystal may gain nothing by distorting.", "In its magnetic order, a distortion strains the crystal by up to 0.8% and shifts atoms by up to 0.06 Å, which is averaged out in the structure that is given. Before that averaging, Am has 6 O (2 at 2.17, 2 at 2.21 and 2 at 2.29 Å).", "The list is from before parallel spins gained 88 meV per Am, so its differences hold much of that gain, and aren't couplings of the spins."]}}